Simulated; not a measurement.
{"step": "a step that breaks C133–H287, Si148–H287 and Al201–O213 and forms O213–H287, which the search gave in place of Si–H + H in a bond of the channel → bare Si + H₂, in a cell of charge +1", "site": "a dangling bond on Si, backed by three C", "place": "0.9 Å into the 4H-SiC from interface 1, the Si face, (0001), of 4H-SiC under Al₂O₃", "stack": "Al₂O₃ on 4H-SiC(0001)", "model": "The clean cell has 285 atoms and is 11.1 × 11.1 Å in the plane. It repeats 12 Å of 4H-SiC and 12 Å of amorphous Al₂O₃, with no vacuum. The cell is a periodic stack of 12 Å of 4H-SiC(0001), at its own r²SCAN lattice in the plane, and 12 Å of amorphous Al₂O₃, of about 3.1 g/cm³. The channel's two faces have 13 Si–O, 7 C–Al, 6 C–O, 2 C–H and 2 Si–H bonds. The film has just enough oxygen to close every shell. The learned potentials NEP89 and PET-MAD melted the film and cooled it over about 90 ps, with restraints that kept the faces' chosen bonds, the layers and a small dipole, and kept it from crystallising. It was chosen from several such quenches for a clean gap and a weak field in the channel, in r²SCAN. r²SCAN made and undid 12 defects in it, to let it settle, and relaxed its atoms and its period. A real interface has many local structures, and this is only one model. The disorder of so small a cell leaves a built-in field of about 0.9 V/nm in the film, in HSE06, which shifts its levels with depth.", "method": "Plane-wave PAW DFT in our DFT code, with waves that fade out about a cutoff of 510 eV and end at 561, the one k-point (¼, ¼, ¼) and 0.01 eV of Gaussian smearing. A model of springs sketched routes for this step, with its possible partners and the sides from which they meet. PET-MAD and another learned potential followed those, and proposed 7 routes. The meta-GGA r²SCAN took a single point at each one's top, and relaxed the ends of each, with all atoms free in a fixed lattice. It ran a climbing-image nudged elastic band of five inner images on 3 of them, and the one with about the lowest top is given, with a preference for the named bonds and for low ends. The screened hybrid HSE06 then relaxed that route's ends and band again. The values in the double range-separated hybrid HISS are single points on HSE06's structures. A charge's periodic images are removed by this study's own solution of Komsa and Pasquarello's model for layered dielectrics. A band edge is the bulk's in the same functional, lined up by the potential in its layer. Every functional's start, top and end were solved with a search for lower electronic states. This is one step at one site of one model, and another mechanism can be lower. The energies have no vibrations, tunnelling or temperature.", "known_errors": "Against 10 measured activation energies of H₂'s reaction with dangling bonds and of the H's loss, with zero-point terms, HSE06 was 0.35 eV off on average (16% of their size). That missed our marks, but beat predicting no change between like cases. The others' mean misses were: HISS 0.36 eV (17%), r²SCAN 0.39 eV (18%). At the Si and Ge of a channel, its barriers counted from H₂ in the gas were on average 0.33 eV too low (21%), and its energies to free an H atom 0.48 eV too high (18%). Some of the measured barriers count from H₂ dissolved in the oxide, which could move that first error by 0.1 eV (6%) either way. Those are all in Si, SiGe, SiC or SiO₂, and no other material's, passivant's or step's energy was checked. This stack's HSE06 barrier for holes from 4H-SiC into amorphous Al₂O₃, at its (0001) face, is 0.25 eV (14%) under one laboratory's measurement. This stack's HSE06 barrier for electrons from 4H-SiC into amorphous Al₂O₃, at its (0001) face, is 0.89 eV (57%) under one laboratory's measurement. In 162 cases drawn at random, a wider search from another seed found a top over 0.1 eV lower in r²SCAN for 11, by up to 1.05 eV (65% of its barrier). In 124 cases, VASP's r²SCAN barrier on the same structures differed by 0.01 eV on average (0.9%). A site alone was relaxed once from the clean stack's structure, with no search for lower forms. ", "notes": ["The path was begun for the named step, so a more direct one between these ends can be much lower.", "In HSE06 and r²SCAN the step between the relaxed ends differs from its name, as Si136–H286 is bonded at both ends and H286–H287 is parted at both ends.", "In HSE06 the program warned that an end may lie above its minimum, which would make the barrier from it too low.", "In HSE06 the path passes a well of at least 0.24 eV, so it is more than one step, and only one of its tops was climbed.", "In HSE06 the path dips at least 0.09 eV under its end on that side of the top, so the barrier from that dip is higher.", "HSE06's band came to another top than r²SCAN's, with an atom over 0.7 Å away. So their barriers differ by the route as well as by the functional, and the top's vibrations aren't those of HSE06's."], "conventions": "The reaction energy is the end's less the start's. Each is this route's own local minimum, with the reactants or the products side by side, and their lowest form can lie well under it. Atoms keep their numbers in the clean stack, but for added ones and the site's own H, which follow those, and z runs across the layers. Each near atom is given in one periodic image, so a bond may cross the cell's edge. An IAO charge is an atom's charge in our DFT code's intrinsic atomic orbitals. This thin cell's gap is wider than the bulk's, so it can hold a carrier on atoms that it would leave in a thick layer.", "bonds_in_HSE06": {"broken": ["C133–H287", "Si148–H287", "Al201–O213"], "formed": ["O213–H287"]}, "barrier_eV": {"HSE06": 0.1, "HISS": 0.16, "r²SCAN": 0.67}, "reverse_barrier_eV": {"HSE06": 1.7, "HISS": 1.78, "r²SCAN": 2.17}, "reaction_energy_eV": {"HSE06": -1.6, "HISS": -1.62, "r²SCAN": -1.5}, "eV over the neutral dangling bond alone, H₂ in the gas and a hole at the valence edge of 4H-SiC": {"start": {"HSE06": -1.16, "HISS": -1.53, "r²SCAN": -0.7}, "top": {"HSE06": -1.06, "HISS": -1.37, "r²SCAN": -0.03}, "end": {"HSE06": -2.76, "HISS": -3.15, "r²SCAN": -2.2}}, "agreement_of_the_functionals": {"all_give_the_reaction_energy_one_sign": true}, "paths": {"HSE06": {"distance_along_it_angstrom": [0.0, 0.38, 0.95, 1.67, 2.14, 2.77, 3.34], "uncorrected_energy_eV": [0.0, 0.1, -0.9, -1.58, -1.68, -1.44, -1.59], "lengths_angstrom": {"C133–Si148": [2.09, 2.0, 1.9, 1.87, 1.87, 1.87, 1.88], "C133–H287": [1.13, 1.28, 1.88, 2.52, 2.79, 2.82, 2.96], "Si148–H287": [1.8, 1.73, 1.91, 2.18, 2.23, 2.45, 2.78], "Al201–O213": [1.86, 1.86, 1.87, 1.93, 1.93, 2.15, 2.39], "O213–H287": [2.69, 2.62, 2.2, 1.85, 1.89, 1.32, 1.0], "H286–H287": [2.09, 2.17, 2.05, 1.94, 2.23, 2.14, 1.95]}}, "r²SCAN": {"distance_along_it_angstrom": [0.0, 0.81, 1.46, 1.92, 2.52, 3.11, 3.67], "uncorrected_energy_eV": [0.0, 0.67, -0.04, -0.26, -1.01, -1.39, -1.5], "lengths_angstrom": {"C133–Si148": [2.1, 1.93, 1.91, 1.91, 1.9, 1.89, 1.88], "C133–H287": [1.12, 1.5, 2.17, 2.53, 2.85, 2.89, 2.95], "Si136–H286": [1.48, 1.57, 1.75, 1.73, 1.52, 1.48, 1.48], "Si148–H287": [1.79, 2.25, 2.59, 2.9, 3.14, 2.94, 2.77], "Al201–O213": [1.87, 1.87, 1.88, 1.91, 2.11, 2.23, 2.37], "O213–H287": [2.67, 2.43, 2.07, 1.79, 1.07, 0.98, 1.0], "H286–H287": [2.11, 1.11, 0.79, 0.8, 1.17, 1.61, 1.95]}}}, "hydrogen's_vibrations_in_r²SCAN": {"moving_atoms_with_all_others_held": ["H287"], "harmonic_modes_per_cm": {"start": [704, 1100, 2453], "top": ["1187i", 887, 1685], "end": [949, 1228, 2885]}, "zero_point_energy_to_add_eV": {"barrier": {"H": -0.104, "D": -0.074}, "reverse_barrier": {"H": -0.154, "D": -0.109}, "reaction_energy": {"H": 0.05, "D": 0.035}}}, "rates": {"about": "Estimates as (kT/h) exp(−barrier/kT), with any zero-point term above, and with no entropy or tunnelling. They are for atoms that already lie as at that end, so the supply of a reactant isn't in them. A barrier under 0.15 eV has none, nor has a path with no top between its ends, or an end that is held or that lies over a dip. The isotope ratio is from the harmonic partition functions of the modes above. An error of 0.1 eV is a factor of 18 at 125 °C, and of 6 at 400 °C.", "forward at 125 °C": {"log10_per_second": {"r²SCAN": 5.8}, "rate_over_that_with_D_for_every_moving_H": 2.6}, "forward at 400 °C": {"log10_per_second": {"r²SCAN": 8.9}, "rate_over_that_with_D_for_every_moving_H": 1.9}, "reverse at 125 °C": {"log10_per_second": {"HSE06": -6.7, "HISS": -7.7, "r²SCAN": -12.6}, "rate_over_that_with_D_for_every_moving_H": 3.8}, "reverse at 400 °C": {"log10_per_second": {"HSE06": 1.6, "HISS": 1.0, "r²SCAN": -1.9}, "rate_over_that_with_D_for_every_moving_H": 2.3}}, "electrons_in_HSE06": {"gap of 4H-SiC, eV": 3.13, "start": {"iao_charges": {"H286": -0.12, "H287": 0.29, "Si136": 0.97, "C133": -1.08, "Si148": 1.36}}, "top": {"iao_charges": {"H286": -0.12, "H287": 0.33, "Si136": 0.95, "C133": -1.1, "Si148": 1.35}}, "end": {"iao_charges": {"H286": -0.15, "H287": 0.38, "Si136": 0.94, "C133": -1.1, "Si148": 1.3}}}, "ends_in_HSE06": {"start": [{"atom": "H286", "bonds_angstrom": {"Si136": 1.476}}, {"atom": "H287", "bonds_angstrom": {"C133": 1.125, "Si148": 1.798}, "bond_angles_degrees": [88.0]}, {"atom": "Si136", "bonds_angstrom": {"H286": 1.476, "C121": 1.833, "C122": 1.856, "C133": 1.947}, "bond_angles_degrees": [103.7, 106.7, 108.7, 109.5, 110.2, 117.2]}, {"atom": "C133", "bonds_angstrom": {"H287": 1.125, "Si145": 1.917, "Si136": 1.947, "Si118": 1.958}, "bond_angles_degrees": [75.6, 91.4, 104.9, 107.5, 115.7, 157.9]}, {"atom": "Si148", "bonds_angstrom": {"O163": 1.588, "H287": 1.798, "C134": 1.818, "C123": 1.844}, "bond_angles_degrees": [63.5, 110.4, 111.7, 114.3, 116.6, 128.4]}], "end": [{"atom": "H286", "bonds_angstrom": {"Si136": 1.477}}, {"atom": "H287", "bonds_angstrom": {"O213": 0.996}}, {"atom": "Si136", "bonds_angstrom": {"H286": 1.477, "C121": 1.866, "C122": 1.873, "C133": 1.879}, "bond_angles_degrees": [105.0, 105.1, 110.3, 110.8, 111.9, 113.3]}, {"atom": "C133", "bonds_angstrom": {"Si145": 1.878, "Si136": 1.879, "Si148": 1.881, "Si118": 1.883}, "bond_angles_degrees": [107.5, 107.9, 109.0, 109.6, 110.7, 112.0]}, {"atom": "Si148", "bonds_angstrom": {"O163": 1.622, "C134": 1.874, "C133": 1.881, "C123": 1.881}, "bond_angles_degrees": [102.0, 107.9, 109.5, 110.8, 113.3, 113.3]}]}, "near_atoms_in_HSE06_angstrom": {"start": {"H287": [0.08, -0.14, -0.15], "C133": [-0.18, -0.4, -1.21], "O163": [0.13, 1.32, 0.88], "Si148": [0.27, 1.57, -0.68], "Si136": [1.2, -1.69, -0.73], "H286": [1.19, -1.67, 0.75], "Si145": [-1.97, -0.87, -0.7], "O160": [-2.05, -0.89, 0.95], "Al201": [-1.12, 0.82, 2.06], "O213": [-0.12, -0.69, 2.47], "C123": [1.99, 1.88, -1.25], "C134": [-1.01, 2.7, -1.3], "Si118": [-0.13, -0.32, -3.16], "C122": [2.86, -1.06, -1.25], "Al264": [-0.89, -2.28, 2.16], "Si146": [-2.67, 2.2, -0.56], "C121": [0.71, -3.36, -1.3], "Al200": [1.34, -0.52, 3.44], "O165": [-0.94, -3.67, 0.94], "O181": [-0.68, 1.91, 3.44], "O189": [1.9, 1.23, 3.34], "O191": [0.47, -3.28, 2.8], "Si107": [2.86, -1.06, -3.16], "Si139": [2.42, 3.6, -0.63], "Si149": [-0.59, 4.42, -0.64], "O226": [2.68, -1.63, 3.25], "Si106": [0.71, -3.31, -3.18], "Si140": [2.0, -4.57, -0.65]}, "top, those over 0.1 Å from the start": {"H287": [0.0, 0.0, 0.0], "O163": [0.1, 1.13, 0.82]}, "end, those over 0.1 Å from the start": {"H287": [0.29, -0.18, 1.62], "O163": [0.09, 1.2, 0.91], "Si148": [0.25, 1.36, -0.7], "Al201": [-1.32, 1.2, 1.97], "O213": [0.06, -0.7, 2.44], "Al200": [1.46, -0.52, 3.55], "O181": [-0.69, 2.04, 3.4], "O226": [2.73, -1.67, 3.35]}}, "other_routes_in_r²SCAN": ["Its top lies 0.00 eV over the given one's, and in it O213–H286 also forms and H286–H287 doesn't change as named.", "Its top lies 0.01 eV over the given one's, and in it O213–H286 also forms and H286–H287 doesn't change as named."], "in_a_second_code_eV": {"about": "r²SCAN single points on the same structures, over the start and uncorrected.", "VASP 6.6.1": {"top": 0.66, "end": -1.51}, "our DFT code": {"top": 0.67, "end": -1.5}}, "run_times": ["r²SCAN relaxation in our DFT code (285 atoms): 49 s on 16 vCPUs (AMD EPYC).", "r²SCAN single point with a search for lower states in our DFT code, 5 runs (284 to 286 atoms): 80 to 255 s each on 16 vCPUs (AMD EPYC, Intel Xeon, Intel Xeon 6975P-C).", "searches for saddles and their ends with a learned potential, and not DFT (286 atoms): 32 s on one shared H100.", "r²SCAN single point in our DFT code, 7 runs (286 atoms): 28 to 46 s each on 16 vCPUs (AMD EPYC, Intel Xeon).", "r²SCAN relaxation of a reaction's end in our DFT code, 15 runs (284 to 286 atoms): 54 to 387 s each on 16 vCPUs (AMD EPYC, Intel Xeon).", "search of the reaction's routes with the learned potential PET-MAD (286 atoms): 1,058 s on 16 vCPUs (Intel Xeon).", "r²SCAN elastic band in our DFT code, 3 runs (286 atoms): 1,620 to 3,653 s each on 16 vCPUs (Intel Xeon).", "HSE06 relaxation in our DFT code (285 atoms): 221 s on 16 vCPUs (AMD EPYC).", "HSE06 single point with a search for lower states in our DFT code, 2 runs (284 to 285 atoms): 30 to 33 s each on one H200.", "HSE06 relaxation of a reaction's end in our DFT code, 2 runs (286 atoms): 13 to 15 s each on one H100.", "HSE06 elastic band in our DFT code (286 atoms): 114 s on one H100.", "HSE06 single point with a search for lower states in our DFT code, 3 runs (286 atoms): 29 to 30 s each on one H100.", "HSE06 relaxation of a reaction's end in our DFT code (284 atoms): 17 s on one H200.", "HISS single point with a search for lower states in our DFT code, 3 runs (286 atoms): 44 to 46 s each on one H100.", "HISS single point with a search for lower states in our DFT code, 2 runs (284 to 285 atoms): 42 to 75 s each on one H200.", "r²SCAN displacements of hydrogen in our DFT code, 3 runs (286 atoms): 223 to 595 s each on 16 vCPUs (Intel Xeon, Intel Xeon 6975P-C)."]}